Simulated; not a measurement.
{"formula": "BaAg5In", "space_group": "Pnma", "property": "relaxed structure and formation energy", "method": {"name": "r²SCAN", "program": "dft", "known_error": "On alloys and other crystals with few anions or none in our tests, it missed measured formation enthalpies by 0.05 eV per atom and volumes by 1.5% on average. Its competing phases and elements may have used any of our builds. Put on one zero, their energies agreed within 0.13 meV per atom in nine of ten, but about one magnetic run in fifty ended in another state."}, "notes": ["A learned potential took the relaxation's first steps, and DFT finished it. No distortion of lower symmetry was looked for, except any that an order of spins or orbitals brings, so the crystal may be unstable against one.", "The hull is built from a list of measured and predicted phases of these elements, in the same method. Most of those were relaxed by a learned potential and then loosely by DFT, which in a few left the potential's cell as it was.", "In our tests the cohesive energies of 22 transition metals missed by 0.4 eV per atom on average, and a compound carries its elements' errors in proportion.", "The states at the Fermi level are averaged over about 0.1 eV.", "A label such as Ag1 counts that element's sites, in the structure's order.", "The formation energy is relative to bcc Ba, fcc Ag and tetragonal In.", "Our list of phases has no other structure of this formula, so none was compared."], "structure": {"cell": {"a": 9.277, "b": 5.809, "c": 11.561}, "sites": [["Ba", "4c", 0.2385, 0.25, 0.0592], ["Ag", "4c", 0.0921, 0.25, 0.5186], ["Ag", "4c", 0.1774, 0.25, 0.758], ["Ag", "4c", 0.4267, 0.25, 0.5953], ["Ag", "8d", 0.0674, 0.0046, 0.3079], ["In", "4c", 0.3504, 0.25, 0.3572]], "relaxed_in": "r²SCAN", "before_relaxation": {"source": "a calculated one from the Alexandria database", "space_group": "Pnma", "cell": {"a": 9.372, "b": 5.891, "c": 11.697}, "sites": [["Ba", "4c", 0.2397, 0.25, 0.0599], ["Ag", "4c", 0.0936, 0.25, 0.5183], ["Ag", "4c", 0.1793, 0.25, 0.7572], ["Ag", "4c", 0.4289, 0.25, 0.5953], ["Ag", "8d", 0.0667, 0.0056, 0.3079], ["In", "4c", 0.3531, 0.25, 0.3571]]}}, "values": {"formation_energy_eV_per_atom": -0.213, "energy_above_hull_meV_per_atom": 1, "cohesive_energy_eV_per_atom": 2.9, "band_gap_eV": 0.0, "states_at_fermi_level_per_eV_per_atom": 0.31, "unenhanced_sommerfeld_coefficient_mJ_per_K2_per_mol_of_atoms": 0.72, "density_g_per_cm3": 8.44, "volume_Å3_per_atom": 22.25, "magnetic_order": "none", "dimensions_of_bonding": 3, "is_polar": false, "nearest_neighbours_Å": {"Ag–Ag": 2.82, "Ag–In": 2.84, "Ba–Ag": 3.31}, "neighbours": {"Ba": "15 Ag at 3.31 to 3.78 Å and 4 In (1 at 3.60, 1 at 3.73 and 2 at 3.82 Å)", "Ag1": "8 Ag at 2.83 to 3.40 Å, 1 In at 3.04 Å and 3 Ba (2 at 3.34 and 1 at 3.40 Å)", "Ag2": "7 Ag at 2.82 to 2.98 Å, 2 In at 3.13 Å and 3 Ba (1 at 3.53 and 2 at 3.78 Å) [icosahedron]", "Ag3": "3 In (1 at 2.84 and 2 at 3.61 Å), 5 Ag at 2.87 to 3.23 Å and 3 Ba (2 at 3.31 and 1 at 3.40 Å)", "Ag4": "7 Ag at 2.82 to 2.96 Å, 2 In at 3.04 and 3.12 Å and 3 Ba (1 at 3.58, 1 at 3.70 and 1 at 3.72 Å) [icosahedron]", "In": "10 Ag (8 at 2.84 to 3.13 and 2 at 3.61 Å) and 4 Ba (1 at 3.60, 1 at 3.73 and 2 at 3.82 Å)"}, "lowest_mixture_of_other_formulas": [{"formula": "BaAg13", "space_group": "Fm-3c", "share_of_atoms": 0.625, "formation_energy_eV_per_atom": -0.075, "structure_is_by_analogy": true}, {"formula": "BaIn2", "space_group": "Imma", "share_of_atoms": 0.214, "formation_energy_eV_per_atom": -0.655, "structure_is_from": "the Materials Project"}, {"formula": "BaAg5", "space_group": "P6/mmm", "share_of_atoms": 0.161, "formation_energy_eV_per_atom": -0.164, "structure_is_from": "the Materials Project"}], "energy_above_that_mixture_meV_per_atom": 1}, "notes_on_the_results": {"notes": ["The relaxed crystal is itself among the listed phases, one from Alexandria.", "No lower state came from starting with parallel spins."]}, "run_times": {"relaxation_and_ground_state": ["The learned potential PET-MAD, first guess at the structure, which DFT may not use (28 atoms): 14 s on 4 vCPUs (Intel Xeon).", "r²SCAN single point, 2 runs (28 atoms): 44 s (16 k-points, spin-polarised) and 50 s (48 k-points, light settings) on 4 vCPUs.", "r²SCAN single point, 3 runs (28 atoms): from 17 s (48 k-points, spin-polarised, light settings) to 25 s (144 k-points) on 16 vCPUs (AMD EPYC), summing to 64 s.", "r²SCAN relaxation, 2 runs (28 atoms): 23 s (60 k-points, 4 steps) and 32 s (144 k-points, 3 steps) on 16 vCPUs (AMD EPYC).", "r²SCAN single point with band energies (28 atoms, 90 k-points, bands at 87 k-points): 57 s on 16 vCPUs (AMD EPYC).", "Together these used 54 vCPU-minutes."]}}